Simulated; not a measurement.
{"formula": "Sc2Fe2Si2C", "space_group": "C2/m", "property": "relaxed structure and formation energy", "method": {"name": "r²SCAN", "program": "dft", "known_error": "On magnetic metals in our tests, it missed measured formation enthalpies by 0.08 eV per atom and volumes by 2% on average. Its competing phases and elements may have used one too. Put on one zero, their energies agreed within 0.13 meV per atom in nine of ten, but about one magnetic run in fifty ended in another state."}, "notes": ["A learned potential took the relaxation's first steps, and DFT finished it. No distortion of lower symmetry was looked for, except any that an order of spins or orbitals brings, so the crystal may be unstable against one.", "The hull is built from a list of measured and predicted phases of these elements, in the same method. Most of those were relaxed by a learned potential and then loosely by DFT, which in a few left the potential's cell as it was.", "In our tests the cohesive energies of 22 transition metals missed by 0.4 eV per atom on average, and a compound carries its elements' errors in proportion.", "The states at the Fermi level are averaged over about 0.1 eV.", "Our list of phases has no other structure of this formula, so none was compared.", "r²SCAN puts the magnetic metals Cr, Fe and Co too low in energy beside many of their compounds, so one that has been made can seem unstable, most of all where that element is among its competing phases. In our tests, the formation energies of CoSb, Co₂P, Zr₂Co, HfCo₂, FeGe, FeSi and Cr₃Si lay about 0.1 to 0.2 eV per atom above measured ones, but those of Pt's alloys with Cr or Fe (CrPt₃, FePt, FePt₃ and Fe₃Pt) lay about as far below."], "caution": "Some of these results are doubtful; see the notes after them.", "values": {"formation_energy_eV_per_atom": -0.589, "energy_above_hull_meV_per_atom": 0, "cohesive_energy_eV_per_atom": 5.49, "band_gap_eV": 0.0, "states_at_fermi_level_per_eV_per_atom": 0.36, "unenhanced_sommerfeld_coefficient_mJ_per_K2_per_mol_of_atoms": 0.84, "density_g_per_cm3": 4.71, "volume_Å3_per_atom": 13.58, "magnetic_order": "antiferromagnetic", "kind_of_order_is_decided_in_this_method": false, "net_moment_μB_per_formula_unit": 0.0, "dimensions_of_bonding": 3, "is_polar": false, "nearest_neighbours_Å": {"Fe–C": 1.74, "Fe–Si": 2.22, "Sc–C": 2.43}, "neighbours": {"Sc": "2 C at 2.43 Å (101° apart), 5 Si (2 at 2.86, 1 at 2.87 and 2 at 2.90 Å), 6 Fe at 2.93 to 3.06 Å and 4 Sc (1 at 3.08 and 3 at 3.57 Å) [1 more Si at 3.42 Å]", "Fe": "1 C at 1.74 Å, 3 Si (2 at 2.22 and 1 at 2.28 Å), 2 Fe at 2.75 Å and 6 Sc at 2.93 to 3.06 Å", "Si": "3 Fe (2 at 2.22 and 1 at 2.28 Å), 1 Si at 2.50 Å and 5 Sc (2 at 2.86, 1 at 2.87 and 2 at 2.90 Å)", "C": "2 Fe at 1.74 Å (180° apart) and 4 Sc at 2.43 Å [CFe₂Sc₄ octahedron, uneven bonds, angles 79 to 101°]"}, "lowest_mixture_of_other_formulas": [{"formula": "ScFe2Si2", "space_group": "Pbcm", "share_of_atoms": 0.666, "formation_energy_eV_per_atom": -0.567, "structure_is_from": "the Materials Project"}, {"formula": "Sc3FeC4", "space_group": "Immm", "share_of_atoms": 0.155, "formation_energy_eV_per_atom": -0.499, "structure_is_from": "the Materials Project"}, {"formula": "Sc3SiC", "space_group": "Pm-3m", "share_of_atoms": 0.097, "formation_energy_eV_per_atom": -0.78, "structure_is_by_analogy": true}, {"formula": "Sc15C19", "space_group": "P4/mnc", "share_of_atoms": 0.082, "formation_energy_eV_per_atom": -0.563, "structure_is_from": "the Materials Project"}], "energy_above_that_mixture_meV_per_atom": -12}, "structure": {"cell": {"a": 10.14, "b": 3.766, "c": 6.38, "beta": 128.71}, "sites": [["Sc", "4i", 0.441, 0, 0.7111], ["Fe", "4i", 0.2044, 0, 0.1009], ["Si", "4i", 0.1537, 0, 0.6996], ["C", "2a", 0, 0, 0]], "relaxed_in": "r²SCAN", "before_relaxation": {"source": "a calculated one, made by putting other elements into a structure from the Materials Project or the Crystallography Open Database and relaxing it with the learned potential PET-OMat", "space_group": "C2/m", "cell": {"a": 10.211, "b": 3.769, "c": 6.415, "beta": 128.76}, "sites": [["Sc", "4i", 0.4401, 0, 0.7104], ["Fe", "4i", 0.2039, 0, 0.0994], ["Si", "4i", 0.153, 0, 0.6981], ["C", "2a", 0, 0, 0]]}}, "notes_on_the_results": {"notes": ["The formation energy is relative to hcp Sc (ferromagnetic in r²SCAN, unlike the real metal; the moments lower it by about 40 meV per atom), ferromagnetic bcc Fe, diamond Si and graphite.", "The relaxed crystal is itself among the listed phases, one from OQMD.", "The magnetic order is undecided, since the lowest states are too close to rank with confidence. DFT often gives a metal weak moments that the real one lacks, so this one's may not be real."]}, "run_times": {"relaxation_and_ground_state": ["r²SCAN single point, 7 runs (7 atoms): from 8 s (96 k-points, spin-polarised) to 34 s (360 k-points, spin-polarised, light settings) on 4 vCPUs (AMD EPYC), summing to 2.4 min.", "r²SCAN single point, 16 runs: from 7 s (7 atoms, 1,080 k-points) to 33 s (14 atoms, 180 k-points, spin-polarised, light settings) on 16 vCPUs (AMD EPYC), summing to 4.6 min.", "r²SCAN relaxation, 6 runs: from 11 s (7 atoms, 400 k-points, 5 steps) to 44 s (7 atoms, 360 k-points, spin-polarised, 9 steps) on 16 vCPUs (AMD EPYC), summing to 3.2 min.", "r²SCAN single point with band energies (14 atoms, 576 k-points, bands at 327 k-points, spin-polarised): 70 s on 16 vCPUs (AMD EPYC).", "Together these used 2.5 vCPU-hours."]}}